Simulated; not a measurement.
{"formula": "Ba(IO3)2·H2O", "space_group": "C2/c", "property": "Bader charges", "method": {"name": "r²SCAN, with Bader's analysis of the density", "program": "our DFT code", "known_error": "In our tests on over 100 crystals, our DFT code's and VASP's mean charges of an element differed by 0.01 e in the median, and by about 0.3 e at most, in perchlorates, where our DFT code's match a calculation with all the electrons."}, "notes": ["Sites are numbered by element in the order of the structure's list, and are given only where an element's atoms differ by 0.05 e or more.", "A Bader charge is not an oxidation state: in a salt it's usually smaller, and in an alloy it also counts how the atoms share the space.", "Our own script averages the atoms' charges, and gives any maximum of the density on a bond between two like atoms of a non-metal or metalloid to those atoms.", "The values leave out spin–orbit coupling.", "The remaining notes are on the crystal's structure and ground state.", "The gap in r²SCAN is typically 20 to 30% too narrow, by our tests."], "values": {"mean_charges_e": {"Ba": 1.71, "H": 0.62, "I": 2.64, "O": -1.18}, "charges_of_unlike_sites_e": {"O1": -1.27, "O2": -1.17, "O3": -1.15, "O4": -1.16}, "mean_basin_volumes_Å3": {"Ba": 23.6, "H": 1.8, "I": 18.4, "O": 16.4}}, "structure": {"cell": {"a": 13.22, "b": 8.024, "c": 9.031, "beta": 131.3}, "sites": [["Ba", "4e", 0, 0.14, 0.25], ["H", "8f", 0.033, 0.2647, 0.8625], ["I", "8f", 0.1861, 0.4641, 0.6961], ["O", "4e", 0, 0.8045, 0.25], ["O", "8f", 0.0871, 0.3444, 0.0926], ["O", "8f", 0.1467, 0.0493, 0.6335], ["O", "8f", 0.1847, 0.4076, 0.5007]], "relaxed_in": "r²SCAN", "starting_structure": "a measured one from the Crystallography Open Database"}, "ground_state": {"method": "r²SCAN", "program": "our DFT code", "energy_above_hull_meV_per_atom": 0, "magnetic_order": "none"}, "run_times": {"this_property": ["Our DFT code, r²SCAN single point with Bader charges (24 atoms, 108 k-points): 21 s on 16 vCPUs (AMD EPYC)."]}}